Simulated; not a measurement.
{"formula": "C7H6O4N3S2Cl", "space_group": "P1", "property": "electric field gradients and quadrupole couplings", "method": {"name": "r²SCAN+rVV10", "program": "dft", "known_error": "In our tests on 74 crystals, 83 quadrupole couplings of various elements lay typically 10% from the measured ones, and within 25% four times in five, though small ones can be far off."}, "notes": ["The gradients are for atoms at rest. Vzz is the tensor's principal value of largest size. A coupling is the size of eQVzz/h, for the isotope's tabulated quadrupole moment Q (Stone, IAEA, INDC(NDS)-0833, 2021). A site's number counts its element's sites in the structure's order.", "Our tests had no ²H, and no ¹⁴N in a molecule. Where water or a CH₃, NH₃ or NH₄ group turns, a measured coupling is an average, and can be far smaller.", "The remaining notes are on the crystal's structure and ground state.", "In a crystal of molecules, the gap in r²SCAN+rVV10 was typically 35 to 45% narrower than by G₀W₀ in our tests."], "caution": "Some of these results are doubtful; see the notes after them.", "values": {"sites": {"C1": {"Vzz_1e21_V_per_m2": -3.19, "asymmetry": 0.32}, "C2": {"Vzz_1e21_V_per_m2": 2.04, "asymmetry": 0.47}, "C3": {"Vzz_1e21_V_per_m2": -1.37, "asymmetry": 0.32}, "C4": {"Vzz_1e21_V_per_m2": -2.75, "asymmetry": 0.4}, "C5": {"Vzz_1e21_V_per_m2": 3.31, "asymmetry": 0.34}, "C6": {"Vzz_1e21_V_per_m2": -1.26, "asymmetry": 0.43}, "C7": {"Vzz_1e21_V_per_m2": -3.5, "asymmetry": 0.97}, "H1": {"Vzz_1e21_V_per_m2": 3.19, "asymmetry": 0.15, "isotope": "2H", "quadrupole_coupling_size_MHz": 0.22, "highest_NQR_line_MHz": 0.174}, "H2": {"Vzz_1e21_V_per_m2": 3.25, "asymmetry": 0.2, "isotope": "2H", "quadrupole_coupling_size_MHz": 0.225, "highest_NQR_line_MHz": 0.18}, "H3": {"Vzz_1e21_V_per_m2": 3.33, "asymmetry": 0.15, "isotope": "2H", "quadrupole_coupling_size_MHz": 0.23, "highest_NQR_line_MHz": 0.181}, "H4": {"Vzz_1e21_V_per_m2": 2.78, "asymmetry": 0.06, "isotope": "2H", "quadrupole_coupling_size_MHz": 0.192, "highest_NQR_line_MHz": 0.147}, "H5": {"Vzz_1e21_V_per_m2": 2.59, "asymmetry": 0.1, "isotope": "2H", "quadrupole_coupling_size_MHz": 0.179, "highest_NQR_line_MHz": 0.139}, "H6": {"Vzz_1e21_V_per_m2": 2.73, "asymmetry": 0.1, "isotope": "2H", "quadrupole_coupling_size_MHz": 0.189, "highest_NQR_line_MHz": 0.147}, "O1": {"Vzz_1e21_V_per_m2": 11.7, "asymmetry": 0.13, "isotope": "17O", "quadrupole_coupling_size_MHz": 7.22, "highest_NQR_line_MHz": 2.16}, "O2": {"Vzz_1e21_V_per_m2": 11.5, "asymmetry": 0.1, "isotope": "17O", "quadrupole_coupling_size_MHz": 7.11, "highest_NQR_line_MHz": 2.13}, "O3": {"Vzz_1e21_V_per_m2": 12.1, "asymmetry": 0.08, "isotope": "17O", "quadrupole_coupling_size_MHz": 7.47, "highest_NQR_line_MHz": 2.24}, "O4": {"Vzz_1e21_V_per_m2": 11.8, "asymmetry": 0.13, "isotope": "17O", "quadrupole_coupling_size_MHz": 7.29, "highest_NQR_line_MHz": 2.18}, "N1": {"Vzz_1e21_V_per_m2": -8.37, "asymmetry": 0.45, "isotope": "14N", "quadrupole_coupling_size_MHz": 4.14, "highest_NQR_line_MHz": 3.57}, "N2": {"Vzz_1e21_V_per_m2": -6.4, "asymmetry": 0.32, "isotope": "14N", "quadrupole_coupling_size_MHz": 3.16, "highest_NQR_line_MHz": 2.63}, "N3": {"Vzz_1e21_V_per_m2": 5.78, "asymmetry": 0.78, "isotope": "14N", "quadrupole_coupling_size_MHz": 2.86, "highest_NQR_line_MHz": 2.7}, "S1": {"Vzz_1e21_V_per_m2": 2.85, "asymmetry": 0.52, "isotope": "33S", "quadrupole_coupling_size_MHz": 4.78, "highest_NQR_line_MHz": 2.49}, "S2": {"Vzz_1e21_V_per_m2": 2.46, "asymmetry": 0.24, "isotope": "33S", "quadrupole_coupling_size_MHz": 4.13, "highest_NQR_line_MHz": 2.08}, "Cl": {"Vzz_1e21_V_per_m2": 36.6, "asymmetry": 0.17, "Vzz_axis": "towards a neighbouring C", "isotope": "35Cl", "quadrupole_coupling_size_MHz": 72.3, "highest_NQR_line_MHz": 36.3}}}, "structure": {"cell": {"a": 4.83, "b": 6.29, "c": 8.825, "alpha": 74.73, "beta": 84.07, "gamma": 80.82}, "sites": [["C", "1a", 0, 0, 0], ["C", "1a", 0.0694, 0.141, 0.8571], ["C", "1a", 0.1489, 0.7853, 0.0483], ["C", "1a", 0.289, 0.0697, 0.7587], ["C", "1a", 0.3702, 0.7164, 0.9514], ["C", "1a", 0.4387, 0.8566, 0.807], ["C", "1a", 0.5861, 0.1653, 0.5221], ["H", "1a", 0.0386, 0.8126, 0.3957], ["H", "1a", 0.26, 0.3701, 0.5893], ["H", "1a", 0.3742, 0.6904, 0.3608], ["H", "1a", 0.4848, 0.5506, 0.9882], ["H", "1a", 0.6304, 0.3015, 0.4222], ["H", "1a", 0.9589, 0.3083, 0.8228], ["O", "1a", 0.2361, 0.3855, 0.2257], ["O", "1a", 0.5713, 0.6163, 0.6038], ["O", "1a", 0.7652, 0.6024, 0.249], ["O", "1a", 0.9442, 0.6606, 0.7551], ["N", "1a", 0.1648, 0.6782, 0.3699], ["N", "1a", 0.3603, 0.211, 0.6164], ["N", "1a", 0.7545, 0.9785, 0.5402], ["S", "1a", 0.066, 0.5938, 0.2279], ["S", "1a", 0.6905, 0.7585, 0.6763], ["Cl", "1a", 0.7279, 0.1025, 0.1149]], "relaxed_in": "r²SCAN+rVV10", "starting_structure": "a measured one from the Crystallography Open Database"}, "ground_state": {"method": "r²SCAN+rVV10", "program": "dft", "energy_above_hull_meV_per_atom": 282, "magnetic_order": "none"}, "notes_on_the_results": {"notes": ["By Löwdin's projections, Cl's p orbital along the axis of Vzz holds 1.24 electrons, and the two across it 1.92 each on average. These counts move charge from anions to cations, so they compare only between sites with like neighbours, and to about 0.03 electron. In our tests such counts followed large changes of a gradient, but not always those of about 10%.", "Where the asymmetry is near 1, Vzz's sign and axis say little."]}, "run_times": {"this_property": ["r²SCAN+rVV10 single point with electric field gradients (23 atoms, 160 k-points): 18 s on 16 vCPUs (AMD EPYC).", "r²SCAN+rVV10 single point (23 atoms, 160 k-points): 24 s on 16 vCPUs (AMD EPYC).", "Together these used 11 vCPU-minutes."]}}